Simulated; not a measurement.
{"formula": "Sc2AsSe", "space_group": "R-3m", "property": "surface energy and work function", "of": {"face": "(1 0 -1 1)", "termination": "half a plane of Se, with Sc at 0.81 Å beneath it as cut"}, "method": {"name": "r²SCAN on a slab", "program": "dft", "known_error": "In our r²SCAN tests, work functions were 0.2 eV too low on average and up to 0.7 (37 faces of 16 crystals), and five elements' mean surface energies within 21% of measurement; compounds' are untested."}, "notes": ["The surface stress is rough: in our test on one face of a metal, it went from 0.8 to 1.9 N/m with the mesh and the thickness.", "The cut leaves half of one plane on each side, and a face that ends in a whole plane can have very different values.", "The cut breaks 12.0 Sc–Se (2.79 Å) and 8.0 Sc–As (2.68 Å) bonds per nm², for the two new faces together.", "The slab is bare and stoichiometric. A learned potential (PET-OMat) chose its cut and starting positions, from which r²SCAN relaxed it. A reconstruction may have been missed, and no other thickness was tried."], "values": {"surface_energy_J_per_m2": 1.07, "work_function_eV": 3.75, "tensile_surface_stress_averaged_over_directions_N_per_m": 0.7, "outer_atoms_move_out_from_slab_middle_A": {"Se": 0.01}}, "structure": {"cell": {"a": 3.862, "c": 19.055}, "sites": [["Sc", "6c", 0, 0, 0.2548], ["As", "3a", 0, 0, 0], ["Se", "3b", 0, 0, 0.5]], "relaxed_in": "r²SCAN", "starting_structure": "a calculated one from the Alexandria database", "slab": {"atoms": 40, "thickness_A": 16.5, "surface_cell": {"a": 6.73, "b": 7.72, "gamma": 73.3}}}, "ground_state": {"method": "r²SCAN", "program": "dft", "energy_above_hull_meV_per_atom": 6, "magnetic_order": "none"}, "notes_on_the_results": {"notes": ["Another cut of this face gives 1.19 J/m², as the mean of its two sides.", "The remaining notes are on the crystal's structure and ground state.", "The crystal lies 6 meV per atom above another structure of this formula, one from Alexandria in space group P6_3/mmc."]}, "run_times": {"this_property": ["The learned potential PET-OMat, first guess at the structure, which DFT may not use (4 atoms): 9 s on 4 vCPUs (AMD EPYC).", "The learned potential PET-OMat, screening and relaxations of candidate slabs, 3 runs (at most 112 atoms): from 24 s (1 face) to 77 s (13 faces) on 16 vCPUs (AMD EPYC), summing to 2.3 min.", "r²SCAN relaxation in a fixed cell, 4 runs (cell with vacuum): from 15 s (24 atoms, 50 k-points, 4 steps) to 1.8 min (40 atoms, 30 k-points, 6 steps) on 16 vCPUs, summing to 3.4 min.", "r²SCAN single point, 6 runs: from 33 s (8 atoms, 1,260 k-points) to 97 s (40 atoms, 63 k-points, cell with vacuum) on 16 vCPUs, summing to 5.5 min.", "r²SCAN single point, 2 runs (4 atoms): 1.8 min (2,352 k-points) and 2.9 min (3,920 k-points) on 4 vCPUs (Intel Xeon).", "Together these used 3.3 vCPU-hours.", "These runs were for 4 cuts of its faces together."]}}